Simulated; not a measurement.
{"formula": "YCuTe2", "space_group": "P3m1", "property": "point defect", "of": {"defect": "interstitial H"}, "method": {"name": "r²SCAN+rVV10 supercell at one k-point, searched from several starting structures in PBEsol, corrected for its size, and set against HSE06's band edges", "program": "VASP 6.6.1, with our DFT code for the band edges and the permittivity, and pydefect 0.10.1 for the correction", "known_error": "Hydrogen's levels were 0.07 eV from measured ones on average in eight semiconductors; formation energies were 0.5 eV off for Schottky and Frenkel pairs, nearly all in halides, and a like calculation of neutral oxygen vacancies was 0.8 eV off."}, "notes": ["Charges from +1 to −1 were calculated, in a supercell of 48 atoms whose images lie 11.0 Å apart. There, at one mean-value k-point, away from Γ, VASP relaxed 13 defect structures with PBEsol, and then, with r²SCAN+rVV10, the best at each charge that the defect held. A relaxation stops, often at its first step in the second functional, once it is predicted to gain under 4 meV more in the first or 8 meV in the second, and that gain is counted. One that runs out of steps may have up to 50 meV left. The size correction (after Kumagai and Oba) uses a static permittivity of 13.5 to 18.2 by axis.", "H₂ is taken as no richer than at 1000 K and 1 bar, and all else is at 0 K.", "Only its likeliest places were calculated, so a lower one may have been missed. Only the nearest neighbours are listed, so longer bonds may be left out.", "The remaining notes are on the crystal's structure and ground state.", "r²SCAN+rVV10 puts Cu's and Ag's filled d levels too high, so such a compound's gap is typically 0.6 to 1.1 eV too narrow, and can close.", "With spin–orbit coupling a gap in r²SCAN+rVV10 is usually too narrow, so it needn't be nearer the real one than the gap without."], "caution": "The crystal's structure or ground state is in some doubt; see the notes after the results.", "structure": {"cell": {"a": 4.323, "c": 6.856}, "sites": [["Y", "1a", 0, 0, 0], ["Cu", "1b", "1/3", "2/3", 0.3732], ["Te", "1b", "1/3", "2/3", 0.7523], ["Te", "1c", "2/3", "1/3", 0.2771]], "relaxed_in": "r²SCAN+rVV10", "starting_structure": "a calculated one from the Open Quantum Materials Database"}, "values": {"host_band_gap_eV": 1.13, "stable_charges": [1, -1], "transition_levels": [{"charges": "+1/-1", "above_valence_band_eV": 0.27, "below_conduction_band_eV": 0.86}], "formation_energy_with_fermi_level_at_valence_band_top_eV": {"+1": 1.48, "-1": 2.01}, "formation_energy_with_fermi_level_in_mid_gap_eV": 1.45, "growth_for_these_energies": {"favours_the_defect": "most", "chemical_potentials_from_elements_at_0_K_eV": {"H": -0.71}, "in_equilibrium_with": ["H₂ gas at 1000 K and 1 bar"]}}, "ground_state": {"method": "r²SCAN+rVV10", "program": "our DFT code", "energy_above_hull_meV_per_atom": 29, "magnetic_order": "none"}, "notes_on_the_results": {"notes": ["Aligned by the mean electrostatic potential, HSE06's valence-band top lies 0.28 eV below r²SCAN+rVV10's, and its conduction-band bottom 0.09 eV above r²SCAN+rVV10's, whose gap is 0.76 eV with the supercell's settings. These values leave out spin–orbit coupling, which narrows the ground state's gap by 0.23 eV. Unless it is said below, a deep level stays put while those edges move, so its depth changes by that edge's shift.", "The level (+1/−1) takes more than one electron at once (negative U), and there the charge 0 lies 0.25 eV higher by a hydrogen-like estimate.", "At a charge of +1, it has 1 Te at 1.79 Å. At a charge of −1, it has 1 Cu at 1.76 Å and 3 Y at 2.30 to 2.33 Å.", "The remaining notes are on the crystal's structure and ground state.", "Another structure of this formula, one from the Materials Project in space group P2/m, lies 7 meV per atom below the crystal."]}, "run_times": {"this_property": ["Our DFT code, r²SCAN single point, 2 runs (4 atoms): 6 s (108 k-points) and 9 s (450 k-points) on 4 vCPUs (AMD EPYC).", "Our DFT code, r²SCAN single point with band energies, 3 runs (4 atoms, 243 k-points): from 10 s (bands at 12 k-points) to 15 s (bands at 142 k-points) on 4 vCPUs (AMD EPYC), summing to 36 s.", "Our DFT code, HSE06 single point with band energies (4 atoms, 196 k-points, bands at 3 k-points): 43 s on 16 vCPUs (AMD EPYC).", "Our DFT code, HSE06 single point (4 atoms, 196 k-points): 27 s on 16 vCPUs (AMD EPYC).", "Our DFT code, r²SCAN single point with band energies (4 atoms, 240 k-points, bands at 4 k-points): 5 s on 4 vCPUs (AMD EPYC).", "Our DFT code, r²SCAN DFPT Γ-point phonons, permittivity and Born charges with their ground state (4 atoms, 196 k-points, 700-point k-mesh for the density and further k-points of its own for the field's response): 81 s on 4 vCPUs (AMD EPYC).", "pydefect, finite-size charge corrections, 13 runs: 2 s each on 4 vCPUs (Intel Xeon), summing to 26 s.", "Its runs, timed or not, include those on the perfect crystal, and any on an element, but not those behind its hull of competing phases."]}}